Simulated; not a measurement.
{"formula": "Hf2NbZn6", "space_group": "P6/mmm", "property": "electric field gradients and quadrupole couplings", "method": {"name": "r²SCAN", "program": "dft", "known_error": "In our tests on 74 crystals, 83 quadrupole couplings of various elements lay typically 10% from the measured ones, and within 25% four times in five, though small ones can be far off."}, "notes": ["The gradients are for atoms at rest. Vzz is the tensor's principal value of largest size. A coupling is the size of eQVzz/h, for the isotope's tabulated quadrupole moment Q (Stone, IAEA, INDC(NDS)-0833, 2021).", "Spin–orbit coupling is left out, which can move the gradients at and beside Hf. In our tests it moved some heavy elements' by next to nothing, and Bi's in Bi₂Se₃ by over half."], "caution": "Some of these results are doubtful; see the notes after them.", "values": {"sites": {"Hf": {"Vzz_1e21_V_per_m2": -35.9, "asymmetry": 0.0, "isotope": "177Hf", "quadrupole_coupling_size_MHz": 2923, "highest_NQR_line_MHz": 626}, "Nb": {"Vzz_1e21_V_per_m2": -14.9, "asymmetry": 0.0, "Vzz_axis": "along c (towards a neighbouring Nb)", "isotope": "93Nb", "quadrupole_coupling_size_MHz": 116, "highest_NQR_line_MHz": 19.3}, "Zn": {"Vzz_1e21_V_per_m2": 4.81, "asymmetry": 0.11, "isotope": "67Zn", "quadrupole_coupling_size_MHz": 14.2, "highest_NQR_line_MHz": 4.25}}}, "structure": {"cell": {"a": 7.366, "c": 3.075}, "sites": [["Hf", "2c", "1/3", "2/3", 0], ["Nb", "1a", 0, 0, 0], ["Zn", "6k", 0.3309, 0, 0.5]], "relaxed_in": "r²SCAN", "starting_structure": "a calculated one from the Alexandria database"}, "ground_state": {"method": "r²SCAN", "program": "dft", "energy_above_hull_meV_per_atom": 58, "magnetic_order": "none"}, "notes_on_the_results": {"notes": ["By Löwdin's projections, Nb's d orbitals hold 4.89 electrons, and dxy + dx²−y² − (dxz + dyz)/2 − dz² is −0.16, with z along the axis of Vzz. These counts move charge from anions to cations, so they compare only between sites with like neighbours, and to about 0.03 electron. A positive imbalance makes Vzz more positive, but uneven p orbitals, which aren't counted, often outweigh it.", "At Hf and Zn, a coarser mesh of k-points may change the gradient by up to a quarter, or by 0.04 × 10²¹ V/m² where it is small."]}, "run_times": {"this_property": ["r²SCAN single point with electric field gradients (9 atoms, 3,267 k-points): 16 s on 16 vCPUs (AMD EPYC).", "r²SCAN single point with electric field gradients (9 atoms, 1,701 k-points): 27 s on 4 vCPUs (AMD EPYC).", "r²SCAN single point (9 atoms, 784 k-points): 19 s on 4 vCPUs (AMD EPYC).", "Together these used 7.3 vCPU-minutes."]}}